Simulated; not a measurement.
{"formula": "C4H8B8N2", "space_group": "C2/c", "property": "band gap under pressure", "method": {"name": "r²SCAN+rVV10, from cells of slightly less and more volume with the shape and atoms relaxed, at 0 K", "program": "dft", "known_error": "In our tests of r²SCAN on nine mostly stiff crystals without moments, the gap's dE/d ln V was on average 1.0 eV from the measured one and its dE/dP 7 meV per GPa, though a soft crystal's error per GPa can be many times that."}, "notes": ["Its molecules, chains or layers are only weakly bound to one another, so the modulus, and any slope per GPa, is rough.", "The remaining notes are on the crystal's structure and ground state.", "In a crystal of molecules, the gap in r²SCAN+rVV10 was typically 35 to 45% narrower than by G₀W₀ in our tests."], "values": {"gap_slope_with_pressure_meV_per_GPa": -127, "gap_slope_with_log_volume_eV": 1.22, "least_direct_gap_slope_with_log_volume_eV": 1.56, "hydrostatic_bulk_modulus_GPa": 9.6}, "structure": {"cell": {"a": 16.077, "b": 6.252, "c": 11.317, "beta": 129.49}, "sites": [["C", "8f", 0.0898, 0.2259, 0.2206], ["C", "8f", 0.1661, 0.2349, 0.1962], ["H", "8f", 0.0119, 0.1267, 0.6249], ["H", "8f", 0.0673, 0.3694, 0.5217], ["H", "8f", 0.1216, 0.4223, 0.8314], ["H", "8f", 0.1985, 0.0749, 0.4761], ["B", "8f", 0.0096, 0.0311, 0.1799], ["B", "8f", 0.0335, 0.3052, 0.4005], ["B", "8f", 0.0701, 0.4199, 0.2939], ["B", "8f", 0.113, 0.1437, 0.374], ["N", "8f", 0.2279, 0.2516, 0.1763]], "relaxed_in": "r²SCAN+rVV10", "starting_structure": "a measured one from the Crystallography Open Database"}, "ground_state": {"method": "r²SCAN+rVV10", "program": "dft", "energy_above_hull_meV_per_atom": 450, "band_gap_eV": 4.75, "magnetic_order": "none"}, "notes_on_the_results": {"notes": ["With 2% less and more volume (steps of 0.02 in ln V), and the shape and atoms relaxed, the pressure changes by +0.21 and −0.18 GPa, which is a bulk modulus of 9.6 GPa. Each 1% of volume changes a by 0.19%, b by 0.37% and c by 0.36%, and the angles too.", "The r²SCAN+rVV10 gap changes by −25 meV when squeezed and by +24 meV when stretched, so dE/d ln V is 1.22 eV and dE/dP is −126.7 meV per GPa.", "The least direct gap changes by −32 meV when squeezed and by +30 meV when stretched, so its dE/d ln V is 1.56 eV and its dE/dP is −161.6 meV per GPa.", "The remaining notes are on the crystal's structure and ground state.", "Its volume ends 7% smaller than in the measured structure from which it began. The calculation leaves out thermal and zero-point expansion."]}, "run_times": {"this_property": ["r²SCAN+rVV10 relaxation in a fixed cell, 9 runs (44 atoms, 96 k-points): from 10 s (1 step) to 49 s (6 steps) on 16 vCPUs, summing to 3.6 min.", "r²SCAN+rVV10 single point with band energies, 3 runs (44 atoms, 24 k-points, bands at 50 k-points): 9 to 20 s each on 16 vCPUs (Intel Xeon), summing to 45 s.", "Together these used 69 vCPU-minutes."]}}